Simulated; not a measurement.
{"formula": "Sc6GaSe3S2", "space_group": "C2/m", "property": "electric field gradients and quadrupole couplings", "method": {"name": "r²SCAN", "program": "dft", "known_error": "In our tests on 74 crystals, 83 quadrupole couplings of various elements lay typically 10% from the measured ones, and within 25% four times in five, though small ones can be far off."}, "notes": ["The gradients are for atoms at rest. Vzz is the tensor's principal value of largest size. A coupling is the size of eQVzz/h, for the isotope's tabulated quadrupole moment Q (Stone, IAEA, INDC(NDS)-0833, 2021). A site's number counts its element's sites in the structure's order."], "caution": "Some of these results are doubtful; see the notes after them.", "values": {"sites": {"Sc1": {"Vzz_1e21_V_per_m2": -2.87, "asymmetry": 0.07, "isotope": "45Sc", "quadrupole_coupling_size_MHz": 15.3, "highest_NQR_line_MHz": 3.27}, "Sc2": {"Vzz_1e21_V_per_m2": 0.19, "asymmetry": 0.94, "isotope": "45Sc", "quadrupole_coupling_size_MHz": 1.01, "highest_NQR_line_MHz": 0.197}, "Sc3": {"Vzz_1e21_V_per_m2": 2.8, "asymmetry": 0.04, "isotope": "45Sc", "quadrupole_coupling_size_MHz": 14.9, "highest_NQR_line_MHz": 3.19}, "Ga": {"Vzz_1e21_V_per_m2": 3.17, "asymmetry": 0.21, "Vzz_axis": "along b", "isotope": "69Ga", "quadrupole_coupling_size_MHz": 13.1, "highest_NQR_line_MHz": 6.61}, "Se1": {"Vzz_1e21_V_per_m2": 2.9, "asymmetry": 0.74}, "Se2": {"Vzz_1e21_V_per_m2": 2.19, "asymmetry": 0.02}, "S": {"Vzz_1e21_V_per_m2": 0.25, "asymmetry": 0.92, "isotope": "33S", "quadrupole_coupling_size_MHz": 0.425, "highest_NQR_line_MHz": 0.24}}}, "structure": {"cell": {"a": 16.701, "b": 3.774, "c": 7.704, "beta": 104.06}, "sites": [["Sc", "4i", 0.1628, 0, 0.0953], ["Sc", "4i", 0.1727, 0, 0.5707], ["Sc", "4i", 0.497, 0, 0.7553], ["Ga", "2a", 0, 0, 0], ["Se", "2c", 0, 0, 0.5], ["Se", "4i", 0.3318, 0, 0.1694], ["S", "4i", 0.3327, 0, 0.6651]], "relaxed_in": "r²SCAN", "starting_structure": "a calculated one from the Alexandria database"}, "ground_state": {"method": "r²SCAN", "program": "dft", "energy_above_hull_meV_per_atom": 51, "magnetic_order": "none"}, "notes_on_the_results": {"notes": ["By Löwdin's projections, Ga's p orbital along the axis of Vzz holds 0.90 electrons, and the two across it 1.00 each on average. These counts move charge from anions to cations, so they compare only between sites with like neighbours, and to about 0.03 electron. In our tests an imbalance of under 0.2 electron followed the gradient poorly.", "At Sc1, Sc2, Sc3, Se1, Se2 and S, a coarser mesh of k-points may change the gradient by up to a quarter, or by 0.04 × 10²¹ V/m² where it is small.", "Where the asymmetry is near 1, Vzz's sign and axis say little."]}, "run_times": {"this_property": ["r²SCAN single point with electric field gradients, 2 runs (12 atoms): 15 s (450 k-points) and 32 s (972 k-points) on 16 vCPUs (AMD EPYC).", "r²SCAN single point (12 atoms, 450 k-points): 23 s on 16 vCPUs (AMD EPYC).", "Together these used 19 vCPU-minutes."]}}